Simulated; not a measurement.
{"property": "adsorption energy", "adsorbate": "RuCp2", "adsorbate_name": "bis(cyclopentadienyl)ruthenium", "adsorbate_formula": "C10H10Ru", "surface": "bare ZrN(100)", "series": ["Adsorption of RuCp2 on the bare (100) faces of cubic nitrides and carbides, changing the compound"], "definition": "The energy of the slab with one adsorbate, less those of the relaxed clean slab and the free adsorbate, so that a negative one means binding. It has no zero-point, thermal or spin–orbit term.", "method": "Plane-wave PAW DFT, with a dipole correction and Gaussian smearing of 0.2 eV, extrapolated to none. r²SCAN+rVV10 relaxed the slabs at a cutoff of 570 eV with a shifted 2×2 mesh, and their energies are single points with a Γ-centred 3×3 mesh. rev-vdW-DF2 and vdW-DF2 each relaxed the lowest structure and its references again, with no search of its own (so a looser form may be lower in it) and with the slab scaled to its own lattice, at 510 eV (570 for vdW-DF2). The free adsorbate is in a box, at Γ with 0.01 eV of smearing, relaxed from a conformer that the learned potential OrbMol chose. The DFT code's cutoffs are the middle of a smooth edge, and its single points have its search for lower electronic states. The slab's runs have no spin, and that with the adsorbate was tested for a magnetic state.", "slab": "The slab was cut from the bulk crystal, with 4 atomic layers. The lowest 2 are held at the bulk's places. Its cell has 52 Zr and 52 N, and one adsorbate on one side, which is 0.73 per nm².", "search": "The learned potential PET-MAD with D3 and another learned potential proposed poses from 240 starts and 48 further moves. DFT took a few steps in 14 trials, and went on to relax 2. The search was for the whole molecule, and didn't look for its reactions, whose products may lie much lower. A further search with PET-MAD, from 80 more starts, let the molecule's ligands slip on its metal, and DFT's trials include its best whole poses. Starts were put in contact, so a barrier may lie between the gas and a structure here.", "known_errors": "Against 5 measured energies of small molecules on RuO₂, IrO₂ and TiN, r²SCAN+rVV10 failed our check. It missed them by 0.47 eV on average (41% of their mean), mostly binding too strongly. The other methods' errors in the energies were 31% in rev-vdW-DF2, 17% in vdW-DF2 and 36% in RPBE. None of those adsorbates had Ru. Against the RPA on its own structures, on Cu, Ru, Mo and TiN, r²SCAN+rVV10 bound molecules more strongly by 0.42 eV on average (44%, in 38 cases), and atoms and radicals by 0.45 eV (12%, in 17). rev-vdW-DF2 did so by 21% and 13%. In 70 random cases, two searches that were at least as thorough as this one differed by over 0.05 eV in five (by up to 1.2 eV, or about 50%), and in a sixth only one of them found a minimum with the molecule whole. So a lower structure is missed in a few per cent or more. In 25 cases, 1.3 to 2 times the area moved the energy by 0.02 eV on average (1%), and 0.19 at most. On ten metallic faces two more held layers moved CO's and O's energies by 0.06 eV on average (2%), and by 0.13 at most.", "notes": ["A ligand has slipped or loosened, so that 4 of the molecule's 10 Ru–C bonds are still near a normal length."], "doubts": ["Some of these results are doubtful; see the notes after them."], "adsorption_energy_eV": {"r²SCAN+rVV10": -2.09, "rev-vdW-DF2": -1.59, "vdW-DF2": null}, "why_null": {"vdW-DF2": "It didn't keep this form in that functional. It is split into C5H5Ru (bonded to the surface's N and Zr) and C5H5 (bonded to the surface's Zr). Within the adsorbate 5 Ru–C bonds opened."}, "agreement": "The 2 functionals agree on the sign. They span 0.50 eV, or 24% of r²SCAN+rVV10's value.", "in_r²SCAN+rVV10": {"geometry": {"about": "A bond here is a distance within 0.4 Å of the sum of two covalent radii, or 0.3 Å with H.", "binding": "Its Ru is bonded to 1 N and 3 Zr of the surface; 3 of its C are each bonded to 1 Zr of the surface. Within the adsorbate 6 Ru–C bonds opened.", "bonds_to_the_surface": {"adsorbate Ru (which had bonds to 10 C) to surface Zr (which had 5 N among its neighbours)": {"ang": [2.77, 2.79, 2.79], "bond_index_ICOBI": [0.61, 0.64, 0.55]}, "adsorbate Ru (which had bonds to 10 C) to surface N (which had bonds to 5 Zr)": {"ang": [1.98], "bond_index_ICOBI": [0.46]}, "adsorbate C (which had bonds to 2 C, 1 H and 1 Ru) to surface Zr (which had 5 N among its neighbours)": {"ang": [2.57, 2.62, 2.66], "bond_index_ICOBI": [0.25, 0.21, 0.19]}}, "height_of_its_lowest_Ru_over_the_outermost_N_and_Zr_ang": 1.82, "its_most_changed_bonds_free_and_adsorbed_ang": {"Ru–C": [[2.178, 3.753], [2.178, 3.534], [2.177, 3.341], [2.177, 3.317]], "C–C": [[1.429, 1.394], [1.429, 1.406], [1.429, 1.421], [1.429, 1.422]], "C–H": [[1.079, 1.091], [1.079, 1.086], [1.079, 1.085], [1.079, 1.084]]}, "largest_move_in_the_slab_but_for_H_ang": {"Zr": 0.34}, "shortest_distance_to_its_periodic_images_ang": 3.54}, "parts_of_the_energy_eV": {"straining_the_slab": 1.8, "straining_the_adsorbate": 6.55, "between_its_periodic_images_without_the_slab": -0.01, "joining_the_two_in_those_shapes": -10.43}, "rVV10's_term_within_the_whole_eV": -0.87, "bader_charges_e": {"net_on_the_adsorbate's_atoms": -1.65, "at_its_closest_bonds_before_and_after": {"adsorbate Ru (which had bonds to 10 C)": [0.67, -0.27], "surface N (which had bonds to 5 Zr)": [-1.93, -1.73], "adsorbate C (which had bonds to 2 C, 1 H and 1 Ru)": [-0.11, -0.2], "surface Zr (which had 5 N among its neighbours)": [1.99, 2.07]}}, "dipole_of_the_free_adsorbate_debye": 0.0, "work_function_clean_and_covered_eV": [2.29, 3.01], "d_band_centre_of_the_clean_site_from_the_fermi_level_eV": {"Zr": 1.4}, "structure": {"about": "In Å, from the slab's nearest atom, with z along the outward normal.", "cell_ang": [[11.67, 0.0, 0.0], [0.0, 11.67, 0.0], [0.0, 0.0, 28.0]], "adsorbate": ["Ru -0.12 0.00 1.98", "C -0.57 -2.06 3.37", "C 0.52 -1.21 3.76", "C 1.71 -1.85 3.31", "C 1.38 -3.10 2.76", "C -0.03 -3.24 2.79", "H -1.60 -1.94 3.66", "H 0.50 -0.47 4.55", "H 2.71 -1.47 3.45", "H 2.08 -3.91 2.55", "H -0.58 -4.17 2.67", "C 0.03 1.96 3.35", "C -1.17 1.26 3.70", "C -2.26 2.09 3.34", "C -1.77 3.27 2.78", "C -0.34 3.21 2.77", "H 1.03 1.74 3.72", "H -1.26 0.45 4.41", "H -3.31 1.84 3.48", "H -2.36 4.16 2.57", "H 0.31 4.07 2.69"], "nearest_atoms_of_the_slab": ["N 0.00 0.00 0.00", "Zr -0.46 2.25 0.39", "Zr -3.15 4.04 0.11", "Zr 0.45 -2.25 0.42", "Zr 3.14 -4.04 0.09", "N 0.90 -4.53 0.12", "Zr -2.24 -0.44 0.22", "Zr -1.35 -4.93 0.08", "N -0.90 4.54 0.11", "Zr 1.34 4.94 0.08", "Zr 2.23 0.45 0.20", "N -1.82 -2.70 0.12", "N -2.73 1.79 0.09", "N 2.70 -1.79 0.12", "N 1.79 2.71 0.15", "N -3.59 6.29 0.23", "N 3.58 -6.29 0.23", "Zr -4.96 1.35 0.08", "N -5.38 3.59 0.24"]}}, "as_the_other_functionals_relaxed_it": {"rev-vdW-DF2": {"lattice_longer_by_percent": 0.0, "binding": "Its Ru is bonded to 1 N and 2 Zr of the surface; 4 of its C are each bonded to 1 Zr of the surface. Within the adsorbate 6 Ru–C bonds opened.", "bond_from_its_Ru_to_Zr_ang": 2.81}}, "orbital_levels_from_the_vacuum_eV": {"about": "An empty level within 1.2 eV of the vacuum is left out.", "r²SCAN+rVV10": {"free_adsorbate": {"highest_filled": -4.82}}}, "notes_on_the_results": {"doubts": ["It counts as whole, but has 6 Ru–C bonds stretched by over 18%, and so has gone part of the way to a reaction."]}, "runs_below": "They are those on the slab with its adsorbate, and any that ran out of memory. The references' had like inputs, and are left out with their warnings. The first steps were stopped after six on purpose, which the DFT code can call a failure.", "run_times": ["relaxations with a learned potential, and not DFT (125 atoms): 36 s on one shared H100.", "search for poses with the learned potential PET-MAD-S 1.6.0 and D3, 2 runs (125 atoms): 905 to 1,259 s each on 16 vCPUs (AMD EPYC, Intel Xeon).", "r²SCAN+rVV10 first steps from several poses in the DFT code, 4 runs (125 atoms): 1,303 to 1,896 s each on 8 vCPUs (AMD EPYC, Intel Xeon).", "r²SCAN+rVV10 relaxation, 2 runs (125 atoms): 1,965 to 2,819 s each on 8 vCPUs (Intel Xeon).", "r²SCAN+rVV10 single point (125 atoms): 2,543 s on 32 vCPUs (Intel Xeon).", "rev-vdW-DF2 relaxation (125 atoms): 1,205 s on 8 vCPUs (Intel Xeon).", "rev-vdW-DF2 single point (125 atoms): 185 s on 16 vCPUs (Intel Xeon).", "vdW-DF2 relaxation (125 atoms): 3,756 s on 8 vCPUs (Intel Xeon).", "vdW-DF2 single point (125 atoms): 261 s on 16 vCPUs (Intel Xeon)."]}